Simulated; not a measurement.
{"formula": "SrGeV2O8", "space_group": "C2/m", "property": "spin–orbit splittings at the band edges", "method": {"name": "r²SCAN with spin–orbit coupling", "program": "dft", "known_error": "In our tests on 11 semiconductors with no atom heavier than tellurium, r²SCAN's split-off energies were typically 5% under the measured ones (in Carrier and Wei, arXiv:cond-mat/0403409), while its gaps are usually too narrow, and its spin splittings have had only one test against measurement (Sakano et al., arXiv:1205.3005)."}, "notes": ["The bands, and so the gap, were made self-consistent with spin–orbit coupling, with no atom moved.", "The crystal has an inversion, which with time reversal keeps every level twofold, so no band's spins are split.", "Coordinates of k are in the reciprocal axes of the conventional cell.", "The remaining notes are on the crystal's structure and ground state.", "In our tests on thirteen oxides of pentavalent V, the gap in r²SCAN was from 13% narrower than the measured one to 30% wider, and more often wider."], "caution": "The crystal's structure or ground state is in some doubt; see the notes after the results.", "values": {"r²SCAN_gap_without_the_coupling_eV": 3.43, "r²SCAN_gap_with_the_coupling_eV": 3.43, "valence_top_at": "zone-boundary point k = (0, 0, 0.5)", "conduction_bottom_at": "near k = (0.01, 0.65, 0.02)", "valence_spin_splitting_meV": 0, "valence_spin_splitting_coefficient_α_eV_Å": 0, "conduction_spin_splitting_meV": 0, "conduction_spin_splitting_coefficient_α_eV_Å": 0}, "structure": {"cell": {"a": 8.369, "b": 5.515, "c": 7.156, "beta": 92.83}, "sites": [["Sr", "2a", 0, 0, 0], ["Ge", "2c", 0, 0, 0.5], ["V", "4i", 0.3696, 0, 0.7102], ["O", "4i", 0.2214, 0, 0.5422], ["O", "4i", 0.3025, 0, 0.9228], ["O", "8j", 0.0162, 0.2351, 0.3101]], "relaxed_in": "r²SCAN", "starting_structure": "a calculated one, made by putting other elements into a structure from the Materials Project or the Crystallography Open Database and relaxing it with the learned potential PET-OMat"}, "ground_state": {"method": "r²SCAN", "program": "dft", "energy_above_hull_meV_per_atom": 5, "magnetic_order": "none"}, "notes_on_the_results": {"notes": ["Without the coupling, neither edge is a threefold level that lies clear of the other bands, so no split-off energy is given.", "The remaining notes are on the crystal's structure and ground state.", "The crystal lies 5 meV per atom above another structure of this formula, one built by analogy with a form of SrGeP₂O₈, in space group C2/c."]}, "run_times": {"this_property": ["r²SCAN+SOC single point with band energies (12 atoms, 64 k-points, with a search for the band edges over many further k-points): 12 s on 16 vCPUs (AMD EPYC)."]}}